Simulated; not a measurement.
{"formula": "NaSrBi", "space_group": "P-62m", "property": "refractive index and optical absorption", "method": {"name": "r²SCAN with spin–orbit coupling, by independent particles, with the shift that would give HSE06's gap without the coupling, and without excitons, local fields or phonons", "program": "dft", "known_error": "In our tests it missed 15 measured gaps of compounds of Tl, Pb or Bi by 0.4 eV on average, mostly too low, and eight refractive indices were 4% too high."}, "notes": ["Each transition is smeared by 0.1 eV, which limits how well an onset is placed.", "The remaining notes are on the crystal's structure and ground state.", "The ground state's two gaps alone don't show whether spin–orbit coupling has inverted the bands.", "Without spin–orbit coupling, the gap in r²SCAN+rVV10 of a compound of Pb, Bi or Po can be far wider than the real one, as it is in PbTe and Bi₂Te₃.", "With spin–orbit coupling a gap in r²SCAN+rVV10 is usually too narrow, unless the bands are inverted, so it needn't be nearer the real one than the gap without."], "caution": "Some of these results are doubtful; see the notes after them.", "structure": {"cell": {"a": 8.338, "c": 4.93}, "sites": [["Na", "3f", 0.2409, 0, 0], ["Sr", "3g", 0.5816, 0, 0.5], ["Bi", "1b", 0, 0, 0.5], ["Bi", "2c", "1/3", "2/3", 0]], "relaxed_in": "r²SCAN+rVV10", "starting_structure": "a calculated one, made by putting other elements into a structure from the Materials Project or the Crystallography Open Database and relaxing it with the learned potential PET-OMat"}, "values": {"refractive_index_at_long_wavelengths": 3.32, "electronic_permittivity": 11.0, "refractive_index_at_589_nm": 3.48, "refractive_index_at_589_nm_by_polarisation": {"across c": 3.61, "along c": 3.19}, "birefringence_at_long_wavelengths": 0.039, "birefringence_at_589_nm": 0.422, "abbe_number": null, "onset_of_direct_absorption_at_1_per_μm_eV": 0.6, "onset_above_band_gap_eV": 0.25, "onset_of_direct_absorption_at_10_per_μm_eV": 1.68, "direct_absorption_at_589_nm_per_μm": 32, "efficiency_of_an_ideal_solar_cell_0.5_μm_thick_by_direct_absorption_percent": 6.6}, "ground_state": {"method": "r²SCAN+rVV10", "program": "dft", "energy_above_hull_meV_per_atom": 0, "magnetic_order": "none"}, "notes_on_the_results": {"notes": ["Every transition is moved down by 0.06 eV, which without the coupling would make the least direct gap 0.79 eV, as in HSE06. The coupling narrows r²SCAN's least direct gap by 0.44 eV, to 0.41 eV, which the shift makes 0.35 eV. It narrows r²SCAN's band gap by 0.44 eV, and the same change turns the 0.79 eV in HSE06 into 0.35 eV.", "Some polarisation reaches 1 per μm at 0.50 eV, and at 0.63 eV all of them do, a spread of 0.13 eV. By axis, it is first reached at 0.63 eV across c and 0.50 eV along c.", "Up to 7 eV, the mean ε₂, smoothed by 0.1 eV, has peaks of 10 at 2.0 eV and 15 at 2.9 eV.", "Light of 589 nm lies above the direct gap, so the index there is the real part of a complex one, which we haven't tested and which can change fast with the wavelength. The mean index doesn't rise from 656 nm to 486, where it is 4.10 and 3.77, so it has no Abbe number.", "Sunlight (AM1.5G) offers 67.7 mA/cm² above the band gap of 0.35 eV, of which a film 500 nm thick on a mirror, with no reflection at its front, absorbs 61.8. With only the radiative loss of a perfect absorber with that gap, a film's efficiency would be 6.6%.", "Without the coupling, by the same functional and shift, absorption would reach 1 per μm at 1.00 eV, which is 0.21 eV above its band gap of 0.79 eV; the spread between polarisations would be 0.16 eV; at 589 nm the absorption would be 15 per μm and the index 4.20; a film's efficiency would be 22.5%.", "The coupling could be strong enough here to have inverted the bands, which this crystal's symmetry wouldn't show. If it has, this isn't an ordinary insulator's spectrum."]}, "run_times": {"this_property": ["r²SCAN single point, 2 runs (9 atoms): 6 s (45 k-points) and 9 s (200 k-points) on 4 vCPUs (AMD EPYC).", "r²SCAN single point with band energies, 2 runs (9 atoms, 112 k-points): 7 s (bands at 3 k-points) and 16 s (bands at 72 k-points) on 4 vCPUs (AMD EPYC).", "HSE06 single point with band energies (9 atoms, 96 k-points, bands at 1 k-point): 32 s on 16 vCPUs (Intel Xeon).", "r²SCAN+SOC single point with band energies (9 atoms, 96 k-points, with a search for the band edges over many further k-points): 11 s on 16 vCPUs (AMD EPYC).", "r²SCAN+SOC ground state and band symmetries (9 atoms, 96 k-points): 45 s on 16 vCPUs (AMD EPYC).", "r²SCAN+SOC single point with independent-particle optics (9 atoms, 112 k-points, 7,168-point k-mesh for the optics, 236 bands): 9.8 min on 16 vCPUs (AMD EPYC).", "r²SCAN single point with independent-particle optics (9 atoms, 112 k-points, 7,168-point k-mesh for the optics, 118 bands): 82 s on 16 vCPUs (AMD EPYC).", "r²SCAN single point with independent-particle optics (9 atoms, 175 k-points, 118 bands, k·p interpolation between the k-points): 83 s on 4 vCPUs (AMD EPYC).", "Together these used 3.5 vCPU-hours."]}}